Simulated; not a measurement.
{"property": "adsorption energy", "adsorbate": "SiH2Cl2", "adsorbate_name": "dichlorosilane", "adsorbate_formula": "H2Cl2Si", "surface": "a free monolayer of WSe₂", "series": ["Adsorption of the chlorosilanes on a free monolayer of WSe₂, changing the number of Cl", "Adsorption of the disubstituted silanes, SiH2X2, on a free monolayer of WSe₂, changing the group X", "Adsorption of SiH2Cl2 on layered materials, changing the material"], "definition": "The energy of the slab with one adsorbate, less those of the relaxed clean slab and the free adsorbate, so that a negative one means binding. It has no zero-point, thermal or spin–orbit term.", "method": "Plane-wave PAW DFT, with a dipole correction and Gaussian smearing of 0.01 eV, extrapolated to none. r²SCAN+rVV10 relaxed the slabs at a cutoff of 570 eV with a shifted 2×2 mesh. rev-vdW-DF2, RPBE-D3, HSE06-D3 and ωB97M-V are self-consistent single points on those structures, at 510 eV (570 for ωB97M-V). D3 is the dftd3 library's, with zero damping for RPBE and Becke–Johnson damping for HSE06. The free adsorbate is in a box, at Γ. The DFT code's cutoffs are the middle of a smooth edge, and its single points have its search for lower electronic states. The slab's runs have no spin, and that with the adsorbate was tested for a magnetic state.", "slab": "The sheet has the bulk crystal's lattice, and one atom is held so that it can't drift. Its cell has 32 Se and 16 W, and one adsorbate on one side, which is 0.66 per nm².", "search": "The learned potential PET-MAD with D3 proposed poses from 80 starts and 48 further moves. DFT took a few steps in 10 trials, and went on to relax 4. The search was for the whole molecule, and didn't look for its reactions, whose products may lie much lower. Starts were put in contact, so a barrier may lie between the gas and a structure here.", "known_errors": "Against 9 measured energies of hydrocarbons, N₂ and CO on graphite or graphene, r²SCAN+rVV10 passed our check. It missed them by 0.01 eV on average (3% of their mean), and changes between like cases by 0.02 eV (7%). The other methods' errors in the energies were 6% in rev-vdW-DF2 and 6% in RPBE-D3. None of those adsorbates had Cl or Si, so this case counts as unchecked. In 76 adsorptions of molecules on silicon and, less often, its oxide and nitride, mostly weak ones, the mean differences from our values corrected to CCSD(T) were 8% (0.05 eV) for r²SCAN+rVV10, 10% for rev-vdW-DF2, 12% for ωB97M-V, 15% for RPBE-D3 and 17% for HSE06-D3. In 70 random cases, two searches that were at least as thorough as this one differed by over 0.05 eV in five (by up to 1.2 eV, or about 50%), and in a sixth only one of them found a minimum with the molecule whole. So a lower structure is missed in a few per cent or more. In 25 cases, 1.3 to 2 times the area moved the energy by 0.02 eV on average (1%), and 0.19 at most. In 27 cases on nine crystalline faces, a slab half as thick again moved it by 0.01 eV on average (1%) and 0.08 at most, but on rutile TiO₂(110) the thickness moved it by up to 0.3 eV (12%).", "adsorption_energy_eV": {"r²SCAN+rVV10": -0.32, "rev-vdW-DF2": -0.31, "RPBE-D3": -0.39, "HSE06-D3": -0.57, "ωB97M-V": -0.4}, "agreement": "The 5 functionals agree on the sign. They span 0.26 eV, or 81% of r²SCAN+rVV10's value.", "in_r²SCAN+rVV10": {"geometry": {"about": "A bond here is a distance within 0.4 Å of the sum of two covalent radii, or 0.3 Å with H.", "binding": "No atom of it is within bonding distance of the surface, and it has no ordinary hydrogen bond.", "pair_that_comes_nearest_to_a_bond_ang": {"adsorbate Si to surface Se": 3.74}, "height_of_its_lowest_Cl_over_the_outermost_Se_ang": 3.37, "its_most_changed_bonds_free_and_adsorbed_ang": {"Si–Cl": [[2.04, 2.042], [2.04, 2.042]], "Si–H": [[1.473, 1.472], [1.473, 1.473]]}, "largest_move_in_the_slab_but_for_H_ang": {"Se": 0.01}, "shortest_distance_to_its_periodic_images_ang": 9.86}, "parts_of_the_energy_eV": {"straining_the_slab": 0.0, "straining_the_adsorbate": 0.0, "joining_the_two_in_those_shapes": -0.32}, "rVV10's_term_within_the_whole_eV": -0.24, "bader_charges_e": {"net_on_the_adsorbate's_atoms": -0.01}, "dipole_of_the_free_adsorbate_debye": 1.12, "shift_of_the_vacuum_level_on_adsorption_eV": -0.1, "vibrations": {"about": "Harmonic and unscaled. The slab is fixed. Modes against the surface are rough, and those under 100 cm⁻¹ aren't listed.", "free_per_cm": [2277, 2264, 956, 874, 713, 596, 584, 522, 186], "adsorbed_per_cm": [2276, 2261, 951, 861, 705, 592, 575, 519, 187], "change_of_zero_point_energy_on_adsorption_eV": 0.01}, "structure": {"about": "In Å, from the slab's nearest atom, with z along the outward normal.", "cell_ang": [[13.2, 0.0, 0.0], [-6.6, 11.431, 0.0], [0.0, 0.0, 24.0]], "adsorbate": ["Si 0.50 0.27 3.70", "H 1.48 0.83 2.75", "H 0.88 0.49 5.10", "Cl 0.36 -1.74 3.37", "Cl -1.31 1.16 3.38"], "nearest_atoms_of_the_slab": ["Se 0.00 0.00 0.00", "Se 3.30 0.00 0.01", "Se 1.65 2.86 0.01", "Se 1.65 -2.86 0.01", "Se -1.65 2.86 0.01", "Se -1.65 -2.86 0.01", "Se -3.30 0.00 0.01", "W 1.65 0.95 -1.66", "Se 4.95 2.86 0.01", "W 0.00 -1.91 -1.66"]}}, "orbital_levels_from_the_vacuum_eV": {"about": "A thin slab's edges differ from a thick crystal's, and may be those of either face. An empty level within 1.2 eV of the vacuum is left out.", "r²SCAN+rVV10": {"clean_slab_over_the_whole_zone": {"highest_filled": -5.35, "lowest_empty": -3.65}, "free_adsorbate": {"highest_filled": -8.08}, "clean_slab_on_the_mesh": {"highest_filled": -5.4, "lowest_empty": -3.58}, "with_the_adsorbate_on_the_mesh": {"highest_filled": -5.31, "lowest_empty": -3.48, "shares_of_those_on_the_adsorbate": [0.0, 0.0]}}, "HSE06": {"clean_slab_over_the_whole_zone": {"highest_filled": -5.48, "lowest_empty": -3.44}, "free_adsorbate": {"highest_filled": -8.72}, "clean_slab_on_the_mesh": {"highest_filled": -5.54, "lowest_empty": -3.36}, "with_the_adsorbate_on_the_mesh": {"highest_filled": -5.45, "lowest_empty": -3.27, "shares_of_those_on_the_adsorbate": [0.0, 0.0]}}}, "runs_below": "They are those on the slab with its adsorbate, and any that ran out of memory. The references' had like inputs, and are left out with their warnings. The first steps were stopped after six on purpose, which the DFT code can call a failure.", "run_times": ["search for poses with the learned potential PET-MAD-S 1.6.0 and D3 (53 atoms): 288 s on 16 vCPUs (Intel Xeon).", "r²SCAN+rVV10 first steps from several poses in the DFT code, 3 runs (53 atoms): 453 to 964 s each on 8 vCPUs (AMD EPYC).", "r²SCAN+rVV10 relaxation, 4 runs (53 atoms): 79 to 109 s each on 8 vCPUs (AMD EPYC).", "r²SCAN+rVV10 forces at displaced structures, for vibrations, in the DFT code (53 atoms): 2,709 s on 8 vCPUs (AMD EPYC).", "r²SCAN+rVV10 single point, 2 runs (53 atoms): 563 to 721 s each on 16 vCPUs (AMD EPYC).", "rev-vdW-DF2 and RPBE single points (53 atoms): 91 s on 8 vCPUs (AMD EPYC).", "HSE06 single point (53 atoms): 24 s on one H200.", "ωB97M-V single point (53 atoms): 62 s on one H200."]}